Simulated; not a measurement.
{"formula": "ZrHg", "space_group": "P4/mmm", "property": "Bader charges", "method": {"name": "r²SCAN, with Bader's analysis of the density", "program": "our DFT code", "known_error": "In our tests on over 100 crystals, our DFT code's and VASP's mean charges of an element differed by 0.01 e in the median, and by about 0.3 e at most, in perchlorates, where our DFT code's match a calculation with all the electrons."}, "notes": ["A Bader charge is not an oxidation state: in a salt it's usually smaller, and in an alloy it also counts how the atoms share the space.", "Our own script averages the atoms' charges, and gives any maximum of the density on a bond between two like atoms of a non-metal or metalloid to those atoms.", "Electrons between the atoms, as in an electride, count as an atom's unless the density has a maximum there.", "The values leave out spin–orbit coupling.", "The remaining notes are on the crystal's structure and ground state.", "r²SCAN can give a metal moments that are too large, or that the real one lacks, and can choose the wrong order."], "caution": "The crystal's structure or ground state is in some doubt; see the notes after the results.", "structure": {"cell": {"a": 3.18, "c": 4.223}, "sites": [["Zr", "1a", 0, 0, 0], ["Hg", "1d", 0.5, 0.5, 0.5]], "relaxed_in": "r²SCAN", "starting_structure": "a measured one from the Crystallography Open Database"}, "values": {"mean_charges_e": {"Zr": 1.24, "Hg": -1.24}, "mean_basin_volumes_Å3": {"Zr": 16.7, "Hg": 25.9}}, "ground_state": {"method": "r²SCAN", "program": "our DFT code", "energy_above_hull_meV_per_atom": 0, "magnetic_order": "antiferromagnetic", "kind_of_order_is_decided_in_this_method": false}, "notes_on_the_results": {"notes": ["The remaining notes are on the crystal's structure and ground state.", "Learned potentials relaxed some other structures of this formula and put them higher, and DFT didn't calculate them, so one may still be lower.", "The magnetic order is undecided, since the lowest states are too close to rank with confidence.", "In its magnetic order, a distortion strains the crystal by up to 1.3% and shifts atoms by up to 0.02 Å, which is averaged out in the structure that is given."]}, "run_times": {"this_property": ["Our DFT code, r²SCAN single point with Bader charges, 2 runs (8 atoms, 1,280 k-points, spin-polarised): 55 to 56 s each on 16 vCPUs (AMD EPYC)."]}}